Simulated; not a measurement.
{"property": "hyperfine couplings of a paramagnetic defect, as ESR and ENDOR would see them", "host": "germanium", "formula": "Ge", "defect": "Sn on a site of Ge next to an interstitial H", "symbol": "Sn_Ge–H_i", "charge": 0, "spin_S": "1/2", "method": "Every coupling is calculated by DFT, and not measured, in the plane-wave PAW program VASP 6.6.1 (a patched build), with the tensors as in Szász, Hornos, Marsman and Gali (Phys. Rev. B 88, 075202). Each is under its method's name: the screened hybrid HSE06; DD-PBE0, an unscreened hybrid with a share of 1/ε∞ = 0.065 of exact exchange (with ε∞ from HSE06 in our DFT code); the meta-GGA r²SCAN; or the GGA PBEsol. With less exact exchange a trapped carrier tends to spread further. The cell has 216 sites, on the measured lattice (at 298 K, doi:10.1107/S0021889875010965), with one mean-value k-point, a cutoff of 400 eV and the PAW files Ge_GW, H and Sn_d_GW. The starting structure and the spin came from an earlier search over sites, shapes and spins, in r²SCAN and HSE06 in our DFT code. HSE06 relaxed it at that spin, aiming at forces under 0.05 eV/Å. Each method was then made self-consistent at that one structure and spin, from HSE06's orbitals. To show the one k-point's error, which is probably smaller in the hybrids, PBEsol was also run on a 2×2×2 Monkhorst–Pack mesh. It leaves out the frozen core's polarisation at Ge and Sn. No quadrupole coupling is given for Ge, as the field gradient there depends too much on the PAW file or on spin–orbit coupling. The calculation is scalar-relativistic, with no spin–orbit coupling, and so has no g shift and no orbital term. It has no vibrations either. Nuclear spins, moments and abundances are from EasySpin's table, after Stone (IAEA INDC(NDS)-0658 and 0650).", "lab_check": "For nuclei other than transition-metal guests' own, the method passed its check against 73 measured couplings of 45 centres: HSE06's median error in a coupling's size was 7%, with 65 within 30%. DD-PBE0's was 7%, r²SCAN's 10% and PBEsol's 19%. HSE06's median error in 16 measured quadrupole couplings' sizes was 8%, and 58 of 71 centres had the point group of their source's model. Signs weren't checked, and many of the measured values were read from abstracts or from others' tables. Another 8 measured centres have no finished calculation.", "known_error": "In tests in HSE06 on a few centres, the largest coupling of the atom with the most spin changed by up to 7% in a cell twice as large (5 centres, in SiC, AlN, Si₃N₄ and HfO₂), by up to 3% with a higher cutoff and finer grids (9 centres), and by under 1% when relaxed further (10). In the first two of those tests, weaker couplings changed by up to 11% and 6%. All of those were at the Γ point. For five more centres in smaller cells of InGaZnO₄, In₂O₃ and ZnO, three of them at a mean-value point, the higher cutoff and finer grids changed none by over 4%. In narrower gaps the spin reaches further, and the errors are larger: for Se⁺ in Si, in PBEsol, 512 sites on a mesh changed the nearest Si's coupling by about 20%, and a weaker one by over a factor of two. Each PAW file was tested on a few small radicals or free ions, against all-electron X2C in PySCF in the same functional, with the coupling's operator by our own code. Each isotope below has VASP's error in a for the worst test with s-like spin, and for the worst with pure p or d spin, whose a comes from polarisation alone, where there was such a test. Those errors are percentages of the all-electron HSE06 value, and a positive one lies on the side away from zero. With p or d spin, much of r²SCAN's and PBEsol's difference from HSE06 in a is this error in the core's treatment, so b and the atoms' spins compare the functionals more fairly. The field gradients weren't tested in that way. Quadrupole couplings of B, Zn, Ga, Ge and In may be somewhat off. Searching 61 defects again, with three times the random moves, found a lower state at 7 of their 183 stable charges (4%).", "definitions": "Couplings are for H = S·A·I, with the state's whole spin S, and include the sign of the isotope's magnetic moment. The isotropic part a is the contact term. The axial part b is half of the dipolar principal value of largest size, so an axial tensor has a + 2b along its axis and a − b across it. At g = 2, 28.0 MHz splits a line by 1 mT. Vzz is the electric field gradient's principal value of largest size, and η is |Vxx − Vyy|/|Vzz|. In the methods other than HSE06, b and Vzz are from the principal values whose axes lie nearest to HSE06's. An atom's spin is the net spin, in electrons, of all the space that is nearer to it than to any other atom, so a vacancy's is shared among its neighbours. The parts by angular momentum are those within its PAW sphere, which misses much of a diffuse orbital and can take in some of a neighbour's. Places are in Å from the defect's middle. They and the axes are in the Cartesian frame of the primitive cell below. A small v is a vacancy.", "notes": ["In the search this charge was never the lowest, at any Fermi level in the gap, so it would be seen only out of equilibrium, as after light or irradiation.", "In PBEsol and PBEsol on the mesh a level is partly filled, or a filled one lies above an empty one, so there the state isn't a gapped ground state at this spin.", "In PBEsol the largest coupling of the atom with the most spin differs between the one k-point and the mesh by 42% of the larger, so the other methods' values may be rough too."], "structure_in_HSE06": {"in_words": "One H lies between the sites, with 1 Ge at 1.64 Å. One Sn lies on a 4-fold site of Ge, with 4 Ge at 2.60 to 2.84 Å. Those two atoms are 4.48 Å apart.", "atoms_as_element_x_y_z_spin": ["H -1.29 -1.29 1.29 0.15", "Sn 1.29 1.29 -1.29 0.27", "Ge -0.35 -0.35 0.35 0.03", "Ge 2.83 -0.14 -2.83 0.03", "Ge 2.83 2.82 0.14 0.03", "Ge -0.14 2.82 -2.83 0.03", "Ge -2.89 -0.02 2.89 0.01", "Ge -0.02 -2.90 2.89 0.01", "Ge -2.89 -2.90 0.01 0.01", "Ge -1.51 1.46 1.51 0.05", "Ge 1.46 -1.51 1.51 0.05", "Ge -1.51 -1.51 -1.46 0.05", "Ge -4.27 -1.45 1.45 0.01", "Ge -1.45 -1.45 4.27 0.01", "Ge -1.45 -4.28 1.45 0.01"]}, "spin_on_all_atoms_by_element": {"HSE06": {"Ge": 0.58, "H": 0.15, "Sn": 0.27}, "DD-PBE0": {"Ge": 0.63, "H": 0.14, "Sn": 0.24}, "r²SCAN": {"Ge": 0.58, "H": 0.15, "Sn": 0.26}, "PBEsol": {"Ge": 0.87, "H": 0.05, "Sn": 0.08}, "PBEsol on the mesh": {"Ge": 0.78, "H": 0.07, "Sn": 0.15}}, "isotopes": {"¹¹⁹Sn": {"I": "1/2", "γ/2π_MHz/T": -15.966, "natural_abundance_percent": 8.59, "tests_on_radicals": {"with s-like spin": {"all_electron_a_in_HSE06_MHz": -4108, "VASP's_error_percent": {"HSE06": -2, "r²SCAN": -3, "PBEsol": 4}}, "with pure p spin": {"all_electron_a_in_HSE06_MHz": -1134, "VASP's_error_percent": {"HSE06": -9, "r²SCAN": -22, "PBEsol": 8}}, "VASP's_error_in_b_in_HSE06_percent": 0}}, "¹H": {"I": "1/2", "γ/2π_MHz/T": 42.577, "natural_abundance_percent": 99.9885, "tests_on_radicals": {"with s-like spin": {"all_electron_a_in_HSE06_MHz": 1440, "VASP's_error_percent": {"HSE06": 0, "r²SCAN": 1, "PBEsol": 0}}}}, "⁷³Ge": {"I": "9/2", "γ/2π_MHz/T": -1.49, "Q_barn": -0.19, "natural_abundance_percent": 7.73, "tests_on_radicals": {"with s-like spin": {"all_electron_a_in_HSE06_MHz": -209, "VASP's_error_percent": {"HSE06": 1, "r²SCAN": -2, "PBEsol": 1}}, "with pure p spin": {"all_electron_a_in_HSE06_MHz": -60.2, "VASP's_error_percent": {"HSE06": -3, "r²SCAN": -14, "PBEsol": 0}}, "VASP's_error_in_b_in_HSE06_percent": 1}}}, "about_the_shells": "No symmetry was imposed on the runs. The approximate point group has those of the crystal's operations that keep the nearby atoms within 0.07 Å (0.2 Å in a flexible network, if its bonds match), and the main spins and their couplings within 15%, in HSE06 or on a mesh if one was run. Spins and tensors are averaged over it, since the supercell and its k-point often have less symmetry than the defect. Where they split like nuclei by more than that, the group found is too low. A shell is the nuclei of one element that lie about as far from the defect's middle and whose principal values match within about 5% of the largest, by symmetry or by chance. Its values are their mean, and its place, neighbours and axis are those of one of them. Only the defect's own atoms, those with the most spin and the most strongly coupled are given, and none that lies nearly as close to the defect's image in the next cell. The values are for one frozen structure, whose spin can be gathered on fewer atoms than ESR finds. A real centre that hops or tunnels between like distortions shows their average, and one on another of the host's sites may differ.", "approximate_point_group": "C3v", "shells": [{"nucleus": "¹¹⁹Sn", "count": 1, "role": "the defect's own and the one with the most spin in HSE06", "caution": "Some of these results are doubtful; see the notes after them.", "place_Å": "1.29 1.29 -1.29", "neighbours": "4 Ge at 2.60 to 2.84 Å", "spin_on_each_atom": {"HSE06": 0.27, "DD-PBE0": 0.237, "r²SCAN": 0.263, "PBEsol": 0.081, "PBEsol on the mesh": 0.15}, "spin_in_its_sphere_in_HSE06": {"s": 0.049, "p": 0.146}, "isotropic_a_MHz": {"HSE06": -2120, "DD-PBE0": -1893, "r²SCAN": -2080, "PBEsol": -701, "PBEsol on the mesh": -1168}, "axial_b_MHz": {"HSE06": -252, "DD-PBE0": -222, "r²SCAN": -244, "PBEsol on the mesh": -141}, "principal_values_in_HSE06_MHz": [-2625, -1868, -1868], "axis_of_b_in_HSE06": "0.58 0.58 -0.58", "notes_on_the_results": {"caution": ["Between the one k-point and the mesh, PBEsol differs by over a third in this shell's largest hyperfine coupling, so every method is rough there."]}}, {"nucleus": "¹H", "count": 1, "role": "the defect's own", "place_Å": "-1.29 -1.29 1.29", "from_the_nearest_atom_with_the_most_spin_Å": 4.48, "neighbours": "1 Ge at 1.64 Å", "spin_on_each_atom": {"HSE06": 0.151, "DD-PBE0": 0.135, "r²SCAN": 0.152, "PBEsol": 0.046, "PBEsol on the mesh": 0.068}, "spin_in_its_sphere_in_HSE06": {"s": 0.08}, "isotropic_a_MHz": {"HSE06": 305, "DD-PBE0": 267, "r²SCAN": 324, "PBEsol": 83.2, "PBEsol on the mesh": 118}, "axial_b_MHz": {"HSE06": -0.36, "DD-PBE0": -0.14, "r²SCAN": -0.41, "PBEsol": 0.06, "PBEsol on the mesh": -0.1}, "principal_values_in_HSE06_MHz": [305, 305, 304]}, {"nucleus": "⁷³Ge", "count": 3, "place_Å": "1.46 -1.51 1.51", "from_the_nearest_atom_with_the_most_spin_Å": 3.97, "neighbours": "4 Ge at 2.44 to 2.45 Å and 1 H at 2.77 Å", "spin_on_each_atom": {"HSE06": 0.046, "DD-PBE0": 0.042, "r²SCAN": 0.046, "PBEsol": 0.017, "PBEsol on the mesh": 0.023}, "spin_in_its_sphere_in_HSE06": {"s": 0.007, "p": 0.025}, "isotropic_a_MHz": {"HSE06": -24.3, "DD-PBE0": -23.0, "r²SCAN": -24.1, "PBEsol": -8.94, "PBEsol on the mesh": -10.8}, "axial_b_MHz": {"HSE06": -2.54, "DD-PBE0": -2.24, "r²SCAN": -2.59, "PBEsol": -0.78, "PBEsol on the mesh": -1.14}, "principal_values_in_HSE06_MHz": [-29.4, -21.9, -21.7], "axis_of_b_in_HSE06": "0.72 -0.49 0.49"}, {"nucleus": "⁷³Ge", "count": 1, "caution": "Some of these results are doubtful; see the notes after them.", "place_Å": "-0.35 -0.35 0.35", "from_the_nearest_atom_with_the_most_spin_Å": 2.84, "neighbours": "1 H at 1.64 Å, 3 Ge at 2.45 Å and 1 Sn at 2.84 Å", "spin_on_each_atom": {"HSE06": 0.029, "DD-PBE0": 0.036, "r²SCAN": 0.017, "PBEsol": 0.018, "PBEsol on the mesh": 0.032}, "spin_in_its_sphere_in_HSE06": {"s": -0.004, "p": -0.028, "d": 0.03}, "isotropic_a_MHz": {"HSE06": 11.3, "DD-PBE0": 4.7, "r²SCAN": 10.2, "PBEsol": 1.59, "PBEsol on the mesh": -6.42}, "axial_b_MHz": {"HSE06": 1.3, "DD-PBE0": 0.64, "r²SCAN": 1.62, "PBEsol": 0.22, "PBEsol on the mesh": 0.13}, "principal_values_in_HSE06_MHz": [13.9, 9.99, 9.99], "axis_of_b_in_HSE06": "0.58 0.58 -0.58", "notes_on_the_results": {"caution": ["Between the one k-point and the mesh, PBEsol differs by over a third in this shell's largest hyperfine coupling, so every method is rough there."]}}, {"nucleus": "⁷³Ge", "count": 3, "caution": "Some of these results are doubtful; see the notes after them.", "place_Å": "1.36 4.20 -4.20", "from_the_nearest_atom_with_the_most_spin_Å": 4.11, "neighbours": "4 Ge at 2.45 Å", "spin_on_each_atom": {"HSE06": 0.021, "DD-PBE0": 0.021, "r²SCAN": 0.021, "PBEsol": 0.011, "PBEsol on the mesh": 0.02}, "spin_in_its_sphere_in_HSE06": {"s": 0.003, "p": 0.01, "d": 0.001}, "isotropic_a_MHz": {"HSE06": -8.58, "DD-PBE0": -8.14, "r²SCAN": -9.03, "PBEsol": -2.96, "PBEsol on the mesh": -4.01}, "axial_b_MHz": {"HSE06": -1.14, "DD-PBE0": -1.09, "r²SCAN": -1.18, "PBEsol": -0.24, "PBEsol on the mesh": -1.08}, "principal_values_in_HSE06_MHz": [-10.9, -7.58, -7.3], "axis_of_b_in_HSE06": "0.61 0.56 -0.56", "notes_on_the_results": {"caution": ["Between the one k-point and the mesh, PBEsol differs by over a third in this shell's largest hyperfine coupling, so every method is rough there."]}}, {"nucleus": "⁷³Ge", "count": 3, "caution": "Some of these results are doubtful; see the notes after them.", "place_Å": "2.83 2.82 0.14", "from_the_nearest_atom_with_the_most_spin_Å": 2.6, "neighbours": "3 Ge at 2.43 to 2.45 Å and 1 Sn at 2.60 Å", "spin_on_each_atom": {"HSE06": 0.033, "DD-PBE0": 0.033, "r²SCAN": 0.031, "PBEsol": 0.016, "PBEsol on the mesh": 0.025}, "spin_in_its_sphere_in_HSE06": {"s": 0.002, "p": 0.013, "d": 0.002}, "isotropic_a_MHz": {"HSE06": -5.26, "DD-PBE0": -5.11, "r²SCAN": -6.01, "PBEsol": -1.94, "PBEsol on the mesh": -3.18}, "axial_b_MHz": {"HSE06": -1.49, "DD-PBE0": -1.46, "r²SCAN": -1.47, "PBEsol": -0.53, "PBEsol on the mesh": -1.12}, "principal_values_in_HSE06_MHz": [-8.25, -3.98, -3.55], "axis_of_b_in_HSE06": "0.65 0.65 0.40", "notes_on_the_results": {"caution": ["Between the one k-point and the mesh, PBEsol differs by over a third in this shell's largest hyperfine coupling, so every method is rough there."]}}, {"nucleus": "⁷³Ge", "count": 3, "place_Å": "5.61 5.61 0.05", "from_the_nearest_atom_with_the_most_spin_Å": 6.26, "neighbours": "4 Ge at 2.45 Å", "spin_on_each_atom": {"HSE06": 0.013, "DD-PBE0": 0.013, "r²SCAN": 0.013, "PBEsol": 0.008, "PBEsol on the mesh": 0.011}, "spin_in_its_sphere_in_HSE06": {"s": 0.002, "p": 0.006}, "isotropic_a_MHz": {"HSE06": -5.43, "DD-PBE0": -5.35, "r²SCAN": -5.78, "PBEsol": -2.05, "PBEsol on the mesh": -3.38}, "axial_b_MHz": {"HSE06": -0.66, "DD-PBE0": -0.66, "r²SCAN": -0.7, "PBEsol": -0.29, "PBEsol on the mesh": -0.55}, "principal_values_in_HSE06_MHz": [-6.74, -4.83, -4.71], "axis_of_b_in_HSE06": "0.57 0.57 0.60"}, {"nucleus": "⁷³Ge", "count": 3, "place_Å": "-2.87 -2.87 5.70", "from_the_nearest_atom_with_the_most_spin_Å": 9.14, "neighbours": "4 Ge at 2.45 to 2.46 Å", "spin_on_each_atom": {"HSE06": 0.007, "DD-PBE0": 0.008, "r²SCAN": 0.008, "PBEsol": 0.006, "PBEsol on the mesh": 0.01}, "spin_in_its_sphere_in_HSE06": {"s": 0.001, "p": 0.004}, "isotropic_a_MHz": {"HSE06": -3.2, "DD-PBE0": -3.28, "r²SCAN": -3.4, "PBEsol": -1.13, "PBEsol on the mesh": -1.63}, "axial_b_MHz": {"HSE06": -0.42, "DD-PBE0": -0.42, "r²SCAN": -0.44, "PBEsol": -0.05, "PBEsol on the mesh": -0.55}, "principal_values_in_HSE06_MHz": [-4.03, -2.8, -2.75], "axis_of_b_in_HSE06": "0.63 0.63 -0.45"}], "agreement_between_methods": {"about": "Each is against HSE06. The overlap is 1 − Σ|s − s′|/Σ(|s| + |s′|) over all atoms, and is 1 where their spins are the same. The counts and the mean are over the shells above that have a principal value of 5 MHz or more in HSE06, and the mean is of the changes' sizes, in the principal value whose axis lies nearest to that of HSE06's largest.", "DD-PBE0": {"overlap_of_the_atoms'_spins": 0.94, "shells_with_the_same_sign_of_a": "7 of 7", "same_strongest_shell": true, "mean_change_in_the_largest_principal_value_percent": 14}, "r²SCAN": {"overlap_of_the_atoms'_spins": 0.97, "shells_with_the_same_sign_of_a": "7 of 7", "same_strongest_shell": true, "mean_change_in_the_largest_principal_value_percent": 5}, "PBEsol": {"overlap_of_the_atoms'_spins": 0.5, "shells_with_the_same_sign_of_a": "7 of 7", "same_strongest_shell": true, "mean_change_in_the_largest_principal_value_percent": 69}}, "host_crystal": {"space_group": "Fd-3m", "primitive_cell_Å": ["0.0000 2.8289 -2.8289", "-2.8285 -2.8288 0.0000", "0.0000 2.8289 2.8289"], "supercell_matrix": [[3, 6, 3], [3, 0, 3], [3, 0, -3]], "nearest_image_Å": 17}, "run_times": ["a rough start in PBEsol or PBEsol+U, an HSE06 relaxation, and the couplings in HSE06 and then in the three other methods, and in PBEsol on a mesh, in VASP (217 atoms): 18,464 s on 32 vCPUs (Intel Xeon)."]}